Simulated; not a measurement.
{"formula": "C16H15FN2O4", "space_group": "P-1", "property": "refractive index and optical absorption", "method": {"name": "r²SCAN+rVV10 by independent particles, moved to HSE06's gap, without excitons, local fields, phonons or spin–orbit coupling", "program": "dft", "known_error": "In our tests on three crystals of molecules or rare-gas atoms the refractive index was 6 to 9% too high, partly because their relaxed cells are denser than the measured ones."}, "notes": ["Local fields, which are strong in a molecule or a molecular ion, would lower the index most along its bonds, and can halve the birefringence, though they hardly changed a carbonate's.", "The onsets rest on HSE06's gap, which is too narrow in such crystals, and leave out excitons, which lower a real edge and so take back much of that error, or reverse it. In our two tests, that gap lay 0.3 and 0.4 eV above the measured edge of absorption.", "Coordinates of k are in the reciprocal axes of the conventional cell.", "The remaining notes are on the crystal's structure and ground state.", "In a crystal of molecules, the gap in r²SCAN+rVV10 was typically 35 to 45% narrower than by G₀W₀ in our tests."], "values": {"refractive_index_at_long_wavelengths": 1.69, "electronic_permittivity": 2.84, "refractive_index_at_589_nm": 1.72, "refractive_index_at_589_nm_by_polarisation": {"at 37° from a": 1.63, "at 32° from b": 1.68, "at 35° from c": 1.84}, "birefringence_at_long_wavelengths": 0.174, "birefringence_at_589_nm": 0.21, "abbe_number": 24, "onset_of_direct_absorption_at_1_per_μm_eV": 4.18, "onset_above_band_gap_eV": 0.01, "onset_of_direct_absorption_at_10_per_μm_eV": 4.28, "direct_absorption_at_589_nm_per_μm": 0, "efficiency_of_an_ideal_solar_cell_0.5_μm_thick_by_direct_absorption_percent": 0.0}, "structure": {"cell": {"a": 7.949, "b": 9.857, "c": 9.953, "alpha": 96.33, "beta": 103.7, "gamma": 98.79}, "sites": [["C", "2i", 0.0335, 0.1548, 0.3181], ["C", "2i", 0.0248, 0.7025, 0.0667], ["C", "2i", 0.0706, 0.3363, 0.7141], ["C", "2i", 0.0834, 0.6835, 0.2216], ["C", "2i", 0.1237, 0.4621, 0.6714], ["C", "2i", 0.1308, 0.8725, 0.9176], ["C", "2i", 0.1705, 0.2322, 0.7061], ["C", "2i", 0.184, 0.7909, 0.0367], ["C", "2i", 0.2204, 0.8152, 0.2809], ["C", "2i", 0.2778, 0.4875, 0.6272], ["C", "2i", 0.2773, 0.8775, 0.1785], ["C", "2i", 0.2878, 0.8585, 0.4242], ["C", "2i", 0.3116, 0.6985, 0.0013], ["C", "2i", 0.3248, 0.2552, 0.6631], ["C", "2i", 0.3774, 0.384, 0.6277], ["C", "2i", 0.4325, 0.3098, 0.0741], ["H", "2i", 0.0232, 0.3949, 1.0047], ["H", "2i", 0.0461, 0.5432, 0.6755], ["H", "2i", 0.08, 0.2367, 0.9446], ["H", "2i", 0.0794, 0.8898, 0.6464], ["H", "2i", 0.1151, 0.241, 0.3947], ["H", "2i", 0.11, 0.0758, 0.2974], ["H", "2i", 0.1312, 0.1334, 0.7386], ["H", "2i", 0.1471, 0.5927, 0.2305], ["H", "2i", 0.3216, 0.586, 0.5962], ["H", "2i", 0.3462, 0.2417, 0.1181], ["H", "2i", 0.4035, 0.1754, 0.6575], ["H", "2i", 0.3626, 0.3338, 0.9744], ["H", "2i", 0.4229, 0.0233, 0.1038], ["H", "2i", 0.4842, 0.0353, 0.2852], ["H", "2i", 0.4926, 0.406, 0.1449], ["O", "2i", 0.0261, 0.7858, 0.8073], ["O", "2i", 0.1757, 0.996, 0.9205], ["O", "2i", 0.3058, 0.5806, 0.0238], ["O", "2i", 0.4323, 0.7673, 0.948], ["N", "2i", 0.3401, 0.8913, 0.5447], ["N", "2i", 0.4026, 0.9879, 0.1909], ["F", "2i", 0.467, 0.591, 0.4058]], "relaxed_in": "r²SCAN+rVV10", "starting_structure": "a measured one from the Crystallography Open Database"}, "ground_state": {"method": "r²SCAN+rVV10", "program": "dft", "energy_above_hull_meV_per_atom": 262, "magnetic_order": "none"}, "notes_on_the_results": {"notes": ["Every transition is moved up by 0.86 eV, which makes the least direct gap 4.18 eV, as in HSE06. That is also its band gap, to within 0.02 eV.", "The transition across r²SCAN+rVV10's least direct gap, at a point near k = (0.21, 0.33, −0.22), is weak: its Kane energy 2|p|²/m is 0.04 eV, as a mean over polarisations. The first transition at that point whose mean Kane energy is 1 eV or more lies 0.17 eV higher.", "Some polarisation reaches 1 per μm at 4.18 eV, and at 4.89 eV all of them do, a spread of 0.71 eV. The first polarisation lies at 17° from c and the last at 38° from a, 71° apart. In between, the strongest absorption falls back to 0.00 per μm, at 4.64 eV.", "Up to 11 eV, the mean ε₂, smoothed by 0.1 eV, has 6 peaks, of which the lowest in energy and the most prominent are 3.4 at 4.3 eV, 3.5 at 6.2 eV, 1.6 at 7.6 eV and 1.9 at 8.6 eV."]}, "run_times": {"this_property": ["HSE06 single point with band energies (76 atoms, 12 k-points, bands at 7 k-points): 66 s on 32 vCPUs (Intel Xeon).", "r²SCAN+rVV10 single point with independent-particle optics (76 atoms, 36 k-points, 301 bands, k·p interpolation between the k-points): 1.7 min on 16 vCPUs (Intel Xeon).", "r²SCAN+rVV10 single point with independent-particle optics (76 atoms, 36 k-points, 1 k-point for the optics, 106 empty bands): 69 s on 16 vCPUs (Intel Xeon).", "Together these used 81 vCPU-minutes."]}}